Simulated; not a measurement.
{"formula": "Mg2Si2As3P", "space_group": "C2", "property": "point defect", "of": {"defect": "Nb on Si's site"}, "method": {"name": "r²SCAN supercell at one k-point, searched from several starting structures in PBEsol, corrected for its size, and set against HSE06's band edges", "program": "VASP 6.6.1, with our DFT code for the band edges and the permittivity, and pydefect 0.10.1 for the correction"}, "notes": ["Charges from +1 to −3 were calculated, in a supercell of 48 atoms whose images lie 10.7 Å apart. There, at one mean-value k-point, away from Γ, VASP relaxed 20 defect structures with PBEsol, and then, with r²SCAN, the best at each charge that the defect held. A relaxation stops, often at its first step in the second functional, once it is predicted to gain under 4 meV more in the first or 8 meV in the second, and that gain is counted. One that runs out of steps may have up to 50 meV left. The size correction (after Kumagai and Oba) uses a static permittivity of 10.6 to 10.9 by axis.", "Where Nb has a partly filled d or f shell, its levels are less sure, since r²SCAN misplaces such a shell.", "Each charge's spin was chosen at a k-point that splits degenerate levels, and in PBEsol unless another came close there, so a higher one may be the true one. Only the nearest neighbours are listed, so longer bonds may be left out.", "The remaining notes are on the crystal's structure and ground state.", "The gap in r²SCAN is typically 20 to 30% too narrow, by our tests."], "caution": "Some of these results are doubtful; see the notes after them.", "structure": {"cell": {"a": 12.021, "b": 5.885, "c": 5.848, "beta": 118.53}, "sites": [["Mg", "4c", 0.1212, 0, 0.8647], ["Si", "4c", 0.123, 0.4879, 0.3784], ["As", "2a", 0, 0.7034, 0], ["As", "4c", 0.2501, 0.7409, 0.7149], ["P", "2b", 0, 0.2853, 0.5]], "relaxed_in": "r²SCAN", "starting_structure": "a calculated one from the Open Quantum Materials Database"}, "values": {"host_band_gap_eV": 1.84, "stable_charges": [1, 0, -1], "transition_levels": [{"charges": "+1/0", "above_valence_band_eV": 0.78, "below_conduction_band_eV": 1.06}, {"charges": "0/-1", "above_valence_band_eV": 1.66, "below_conduction_band_eV": 0.17}], "formation_energy_with_fermi_level_at_valence_band_top_eV": {"+1": 1.63, "0": 2.41, "-1": 4.07, "-2": 6.67}, "formation_energy_with_fermi_level_in_mid_gap_eV": 2.41, "growth_for_these_energies": {"favours_the_defect": "most", "chemical_potentials_from_elements_at_0_K_eV": {"Nb": -1.94, "Si": -0.28}, "in_equilibrium_with": ["solid MgSiAs₂ from the Materials Project", "solid MgSiP₂ from the Materials Project", "solid Mg₃As₂ from the Materials Project", "solid MgAs₄ from the Materials Project", "solid NbP from the Materials Project"]}, "unpaired_electrons": {"+1": 0, "0": 1, "-1": 2}, "capture_of_a_carrier": {"charge_before": 1, "captures": "electron", "zero_phonon_line_eV": 1.06, "relaxation_energy_eV": 0.13, "mean_phonon_energy_meV": 33, "huang_rhys_factor": 4.0, "classical_barrier_to_nonradiative_capture_eV": 1.61, "emission_peak_if_radiative_eV": 0.92, "emission_width_at_300_K_eV": 0.21}}, "ground_state": {"method": "r²SCAN", "program": "our DFT code", "energy_above_hull_meV_per_atom": 2, "magnetic_order": "none"}, "notes_on_the_results": {"notes": ["Aligned by the mean electrostatic potential, HSE06's valence-band top lies 0.24 eV below r²SCAN's, and its conduction-band bottom 0.07 eV above r²SCAN's, whose gap is 1.52 eV with the supercell's settings. Unless it is said below, a deep level stays put while those edges move, so its depth changes by that edge's shift.", "At a charge of +1, it has 1 P at 2.39 Å and 3 As at 2.47 Å, where Si had 1 P at 2.26 Å and 3 As at 2.36 Å. At a charge of 0, with one unpaired electron and 83% of the atoms' spin on one Nb, it has 1 P at 2.42 Å and 3 As at 2.50 Å, where Si had 1 P at 2.26 Å and 3 As at 2.36 Å. At a charge of −1, with two unpaired electrons and 87% of the atoms' spin on one Nb, it has 1 P at 2.45 Å and 3 As at 2.52 Å, where Si had 1 P at 2.26 Å and 3 As at 2.36 Å.", "These energies put the crystal 2 meV per atom above its competing phases of other formulas, which is within the functional's error, so it is taken as level with them, which narrows the chemical potentials' range or fixes them.", "At a charge of +1 the defect can capture an electron from the conduction-band bottom, which frees 1.06 eV. The atoms then move, by 1.7 amu^½ Å in mass-weighted distance, and give 0.13 eV to phonons, so the emission peaks at 0.92 eV. Of that relaxation, 0.04 eV is the correction for the cell's size, mostly for the ions' polarisation beyond it. The motion and its forces are only those within the cell. By the forces that set off that motion, the phonons' mean energy is 33 meV, and so the Huang–Rhys factor is 4.0. That makes the band 0.16 eV wide at half its height in the cold, and 0.21 eV at 300 K. The two states' parabolas cross 1.6 eV up, which is the classical barrier to capture without light. Any error in HSE06's gap passes into these energies. Stiff modes rule the phonons' mean energy, so the Huang–Rhys factor is a lower bound. In our tests in GaN, this method's emission peaks were 0.15 to 0.9 eV too low.", "With the Fermi level at the valence-band top, the formation energy is 9.61 eV at a charge of −3. By these runs that charge is never stable, and in a larger cell the defect may not keep it."], "on_the_method": {"known_error": "Twenty donors' levels were 0.15 eV from measured ones on average, but the seven deeper than 0.1 eV were 0.4 off and the worst 1.4; formation energies were 0.5 eV off for Schottky and Frenkel pairs, nearly all in halides, and a like calculation of neutral oxygen vacancies was 0.8 eV off."}}, "run_times": {"this_property": ["Our DFT code, r²SCAN single point (8 atoms, 60 k-points): 12 s on 4 vCPUs (Intel Xeon Platinum 8259CL).", "Our DFT code, HSE06 single point with band energies (8 atoms, 60 k-points, bands at 4 k-points): 65 s on 16 vCPUs (AMD EPYC).", "Our DFT code, r²SCAN single point with band energies (8 atoms, 5×5×5 k-mesh, bands at 4 k-points): 11 s on 4 vCPUs (AMD EPYC).", "Our DFT code, r²SCAN DFPT Γ-point phonons, permittivity and Born charges with their ground state (8 atoms, 75 k-points, further k-points of its own for the field's response): 75 s on 4 vCPUs (Intel Xeon 6975P-C).", "pydefect, finite-size charge corrections, 25 runs: 2 to 3 s each on 4 vCPUs (AMD EPYC), summing to 51 s.", "Its runs, timed or not, include those on the perfect crystal, and any on an element, but not those behind its hull of competing phases."]}}